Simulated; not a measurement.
{"property": "hyperfine couplings of a paramagnetic defect, as ESR and ENDOR would see them", "host": "monoclinic HfO₂", "formula": "HfO2", "defect": "Mo on a site of Hf", "symbol": "Mo_Hf", "charge": 0, "spin_S": "1", "method": "Every coupling is calculated by DFT, and not measured, in the plane-wave PAW program VASP 6.6.1 (a patched build), with the tensors as in Szász, Hornos, Marsman and Gali (Phys. Rev. B 88, 075202). Each is under its method's name: the screened hybrid HSE06; DD-PBE0, an unscreened hybrid with a share of 1/ε∞ = 0.22 of exact exchange (with ε∞ from r²SCAN in our DFT code); the meta-GGA r²SCAN; or the GGA PBEsol. With less exact exchange a trapped carrier tends to spread further. The cell has 144 sites, on r²SCAN's lattice from our DFT code, with the Γ point alone, a cutoff of 400 eV and the PAW files Hf_sv, Mo_sv_GW and O. The starting structure and the spin came from an earlier search over sites, shapes and spins, in r²SCAN and HSE06 in our DFT code. HSE06 relaxed it at that spin, aiming at forces under 0.05 eV/Å. Each method was then made self-consistent at that one structure and spin, from HSE06's orbitals. The contact term includes VASP's perturbative term for the core's polarisation at Mo and O, which VASP finds with a GGA's potential in every method. It leaves out the frozen core's polarisation at Hf. No quadrupole coupling is given for Hf, as the field gradient there depends too much on the PAW file or on spin–orbit coupling. No zero-field splitting is given, since this method can't give one for spins on heavier atoms or on separate anions. The calculation is scalar-relativistic, with no spin–orbit coupling, and so has no g shift and no orbital term. It has no vibrations either. Nuclear spins, moments and abundances are from EasySpin's table, after Stone (IAEA INDC(NDS)-0658 and 0650).", "lab_check": "For transition-metal guests' own nuclei, the method missed its check against 28 measured couplings: HSE06's median error in a coupling's size was 39%, with 8 within 30%. DD-PBE0's was 39%, r²SCAN's 51% and PBEsol's 48%. Even the 16 d³ and d⁵ ions of V to Fe, which have little orbital moment, were all too small in size in HSE06, by 30 to 57%. The 5 d⁷ and d⁸ ions of Co, Ni and Cu, whose orbital term is left out, were all too large, by 15 to 216%. For nuclei other than transition-metal guests' own, the method passed its check against 73 measured couplings of 45 centres: HSE06's median error in a coupling's size was 7%, with 65 within 30%. DD-PBE0's was 7%, r²SCAN's 10% and PBEsol's 19%. HSE06's median error in 16 measured quadrupole couplings' sizes was 8%, and 58 of 71 centres had the point group of their source's model. Signs weren't checked, and many of the measured values were read from abstracts or from others' tables. Another 8 measured centres have no finished calculation.", "known_error": "In tests in HSE06 on a few centres, the largest coupling of the atom with the most spin changed by up to 7% in a cell twice as large (5 centres, in SiC, AlN, Si₃N₄ and HfO₂), by up to 3% with a higher cutoff and finer grids (9 centres), and by under 1% when relaxed further (10). In the first two of those tests, weaker couplings changed by up to 11% and 6%. All of those were at the Γ point. For five more centres in smaller cells of InGaZnO₄, In₂O₃ and ZnO, three of them at a mean-value point, the higher cutoff and finer grids changed none by over 4%. In narrower gaps the spin reaches further, and the errors are larger: for Se⁺ in Si, in PBEsol, 512 sites on a mesh changed the nearest Si's coupling by about 20%, and a weaker one by over a factor of two. Each PAW file was tested on a few small radicals or free ions, against all-electron X2C in PySCF in the same functional, with the coupling's operator by our own code. Each isotope below has VASP's error in a for the worst test with s-like spin, and for the worst with pure p or d spin, whose a comes from polarisation alone, where there was such a test. Those errors are percentages of the all-electron HSE06 value, and a positive one lies on the side away from zero. With p or d spin, much of r²SCAN's and PBEsol's difference from HSE06 in a is this error in the core's treatment, so b and the atoms' spins compare the functionals more fairly. The field gradients weren't tested in that way. Quadrupole couplings of B, Zn, Ga, Ge and In may be somewhat off. Searching 47 defects again, with three times the random moves, found a state that was over 0.1 eV lower at 5 of their 154 stable charges (3%), all in oxides.", "definitions": "Couplings are for H = S·A·I, with the state's whole spin S, and include the sign of the isotope's magnetic moment. The isotropic part a is the contact term. The axial part b is half of the dipolar principal value of largest size, so an axial tensor has a + 2b along its axis and a − b across it. At g = 2, 28.0 MHz splits a line by 1 mT. Vzz is the electric field gradient's principal value of largest size, and η is |Vxx − Vyy|/|Vzz|. In the methods other than HSE06, b and Vzz are from the principal values whose axes lie nearest to HSE06's. An atom's spin is the net spin, in electrons, of all the space that is nearer to it than to any other atom, so a vacancy's is shared among its neighbours. The parts by angular momentum are those within its PAW sphere, which misses much of a diffuse orbital and can take in some of a neighbour's. Places are in Å from the defect's middle. They and the axes are in the Cartesian frame of the primitive cell below. A small v is a vacancy.", "notes": ["Spin lies in the d shell of Mo. Except in high-spin d⁵ and octahedral d³, the missing orbital term can change its couplings by up to a factor of three, or even their sign."], "structure_in_HSE06": {"in_words": "One Mo lies on a 7-fold site of Hf, with 7 O at 2.01 to 2.19 Å.", "atoms_as_element_x_y_z_spin": ["Mo 0.00 0.00 0.00 1.64", "O 1.68 1.08 0.23 0.05", "O 1.19 -1.48 -0.76 0.08", "O 0.75 -0.67 1.78 0.03", "O -1.55 -1.10 0.95 0.04", "O -0.62 1.47 -1.45 0.05", "O -1.05 1.54 1.15 0.03", "O -1.10 -1.00 -1.61 0.02"]}, "spin_on_all_atoms_by_element": {"HSE06": {"Hf": 0.04, "Mo": 1.64, "O": 0.33}, "DD-PBE0": {"Hf": 0.04, "Mo": 1.63, "O": 0.34}, "r²SCAN": {"Hf": 0.05, "Mo": 1.6, "O": 0.35}, "PBEsol": {"Hf": 0.07, "Mo": 1.52, "O": 0.41}}, "isotopes": {"⁹⁵Mo": {"I": "5/2", "γ/2π_MHz/T": -2.788, "Q_barn": -0.022, "natural_abundance_percent": 15.92, "tests_on_radicals": {"with pure d spin": {"all_electron_a_in_HSE06_MHz": 182, "VASP's_error_percent": {"HSE06": -7, "r²SCAN": -14, "PBEsol": -7}}}}, "¹⁷⁷Hf": {"I": "7/2", "γ/2π_MHz/T": 1.728, "Q_barn": 3.37, "natural_abundance_percent": 18.6, "tests_on_radicals": {"with pure d spin": "none", "with s-like spin": {"all_electron_a_in_HSE06_MHz": 511, "VASP's_error_percent": {"HSE06": 10, "r²SCAN": 10, "PBEsol": 12}}, "VASP's_error_in_b_in_HSE06_percent": -7}}, "¹⁷O": {"I": "5/2", "γ/2π_MHz/T": -5.774, "Q_barn": -0.0256, "natural_abundance_percent": 0.038, "tests_on_radicals": {"with s-like spin": {"all_electron_a_in_HSE06_MHz": -275, "VASP's_error_percent": {"HSE06": 3, "r²SCAN": 15, "PBEsol": 6}}, "with pure p spin": {"all_electron_a_in_HSE06_MHz": -58.8, "VASP's_error_percent": {"HSE06": 5, "r²SCAN": 69, "PBEsol": 19}}, "VASP's_error_in_b_in_HSE06_percent": 2}}}, "about_the_shells": "No symmetry was imposed on the runs. The approximate point group has those of the crystal's operations that keep the nearby atoms within 0.07 Å (0.2 Å in a flexible network, if its bonds match), and the main spins and their couplings within 15%, in HSE06 or on a mesh if one was run. Spins and tensors are averaged over it, since the supercell and its k-point often have less symmetry than the defect. Where they split like nuclei by more than that, the group found is too low. A shell is the nuclei of one element that lie about as far from the defect's middle and whose principal values match within about 5% of the largest, by symmetry or by chance. Its values are their mean, and its place, neighbours and axis are those of one of them. Only the defect's own atoms, those with the most spin and the most strongly coupled are given, and none that lies nearly as close to the defect's image in the next cell. The values are for one frozen structure, whose spin can be gathered on fewer atoms than ESR finds. A real centre that hops or tunnels between like distortions shows their average, and one on another of the host's sites may differ.", "approximate_point_group": "C1", "shells": [{"nucleus": "⁹⁵Mo", "count": 1, "role": "the defect's own and the one with the most spin in HSE06", "place_Å": "0.00 0.00 0.00", "neighbours": "7 O at 2.01 to 2.19 Å", "spin_on_each_atom": {"HSE06": 1.635, "DD-PBE0": 1.626, "r²SCAN": 1.599, "PBEsol": 1.52}, "spin_in_its_sphere_in_HSE06": {"s": 0.006, "p": 0.001, "d": 1.485, "f": 0.001}, "isotropic_a_MHz": {"HSE06": 91.9, "DD-PBE0": 92.4, "r²SCAN": 82.4, "PBEsol": 62.7}, "core's_part_of_a_in_HSE06_MHz": 18.3, "axial_b_MHz": {"HSE06": -9.5, "DD-PBE0": -9.47, "r²SCAN": -8.67, "PBEsol": -9.3}, "principal_values_in_HSE06_MHz": [110, 92.6, 72.9], "quadrupole_coupling_eQVzz/h_MHz": {"HSE06": -4.12, "DD-PBE0": -4.09, "r²SCAN": -3.81, "PBEsol": -3.9}, "η_in_HSE06": 0.95}, {"nucleus": "¹⁷⁷Hf", "count": 1, "place_Å": "0.46 -2.14 -2.62", "from_the_nearest_atom_with_the_most_spin_Å": 3.41, "neighbours": "7 O at 2.04 to 2.25 Å", "spin_on_each_atom": {"HSE06": 0.004, "DD-PBE0": 0.004, "r²SCAN": 0.005, "PBEsol": 0.008}, "spin_in_its_sphere_in_HSE06": {"d": 0.003}, "isotropic_a_MHz": {"HSE06": 7.73, "DD-PBE0": 7.88, "r²SCAN": 7.75, "PBEsol": 9.2}, "axial_b_MHz": {"HSE06": 0.33, "DD-PBE0": 0.33, "r²SCAN": 0.3, "PBEsol": 0.39}, "principal_values_in_HSE06_MHz": [8.39, 7.62, 7.2], "axis_of_b_in_HSE06": "-0.14 0.49 0.86"}, {"nucleus": "¹⁷⁷Hf", "count": 1, "place_Å": "-2.63 0.44 2.13", "from_the_nearest_atom_with_the_most_spin_Å": 3.42, "neighbours": "7 O at 2.05 to 2.25 Å", "spin_on_each_atom": {"HSE06": 0.003, "DD-PBE0": 0.003, "r²SCAN": 0.004, "PBEsol": 0.006}, "spin_in_its_sphere_in_HSE06": {"d": 0.002}, "isotropic_a_MHz": {"HSE06": 6.85, "DD-PBE0": 7.01, "r²SCAN": 7.16, "PBEsol": 8.68}, "axial_b_MHz": {"HSE06": 0.3, "DD-PBE0": 0.31, "r²SCAN": 0.28, "PBEsol": 0.35}, "principal_values_in_HSE06_MHz": [7.46, 6.74, 6.35], "axis_of_b_in_HSE06": "0.78 -0.21 -0.59"}, {"nucleus": "¹⁷O", "count": 1, "place_Å": "1.19 -1.48 -0.76", "from_the_nearest_atom_with_the_most_spin_Å": 2.05, "neighbours": "2 Hf at 2.04 to 2.11 Å and 1 Mo at 2.05 Å", "spin_on_each_atom": {"HSE06": 0.076, "DD-PBE0": 0.077, "r²SCAN": 0.081, "PBEsol": 0.088}, "spin_in_its_sphere_in_HSE06": {"p": 0.031}, "isotropic_a_MHz": {"HSE06": 1.55, "DD-PBE0": 1.55, "r²SCAN": -2.53, "PBEsol": 2.67}, "core's_part_of_a_in_HSE06_MHz": 2.9, "axial_b_MHz": {"HSE06": -3.3, "DD-PBE0": -3.31, "r²SCAN": -3.21, "PBEsol": -3.34}, "principal_values_in_HSE06_MHz": [7.32, -5.05, 2.37], "axis_of_b_in_HSE06": "-0.47 -0.60 0.65", "quadrupole_coupling_eQVzz/h_MHz": {"HSE06": -3.02, "DD-PBE0": -2.99, "r²SCAN": -2.85, "PBEsol": -2.76}, "η_in_HSE06": 0.31}, {"nucleus": "¹⁷O", "count": 1, "place_Å": "1.68 1.08 0.23", "from_the_nearest_atom_with_the_most_spin_Å": 2.01, "neighbours": "1 Mo at 2.01 Å and 2 Hf at 2.06 to 2.15 Å", "spin_on_each_atom": {"HSE06": 0.051, "DD-PBE0": 0.052, "r²SCAN": 0.053, "PBEsol": 0.059}, "spin_in_its_sphere_in_HSE06": {"p": 0.017}, "isotropic_a_MHz": {"HSE06": -1.41, "DD-PBE0": -1.41, "r²SCAN": -4.11, "PBEsol": -0.39}, "core's_part_of_a_in_HSE06_MHz": 1.64, "axial_b_MHz": {"HSE06": -2.58, "DD-PBE0": -2.57, "r²SCAN": -2.46, "PBEsol": -2.61}, "principal_values_in_HSE06_MHz": [-6.56, 2.8, -0.47], "axis_of_b_in_HSE06": "-0.50 0.87 0.04", "quadrupole_coupling_eQVzz/h_MHz": {"HSE06": -2.43, "DD-PBE0": -2.39, "r²SCAN": -2.24, "PBEsol": -2.14}, "η_in_HSE06": 0.74}, {"nucleus": "¹⁷⁷Hf", "count": 1, "place_Å": "-2.19 2.58 -0.47", "from_the_nearest_atom_with_the_most_spin_Å": 3.41, "neighbours": "7 O at 2.04 to 2.24 Å", "spin_on_each_atom": {"HSE06": 0.001, "DD-PBE0": 0.002, "r²SCAN": 0.002, "PBEsol": 0.004}, "spin_in_its_sphere_in_HSE06": {"d": 0.001}, "isotropic_a_MHz": {"HSE06": 5.06, "DD-PBE0": 5.19, "r²SCAN": 5.29, "PBEsol": 6.35}, "axial_b_MHz": {"HSE06": 0.26, "DD-PBE0": 0.26, "r²SCAN": 0.24, "PBEsol": 0.29}, "principal_values_in_HSE06_MHz": [5.58, 4.94, 4.68], "axis_of_b_in_HSE06": "0.83 -0.49 0.26"}, {"nucleus": "¹⁷O", "count": 1, "place_Å": "-1.10 -1.00 -1.61", "from_the_nearest_atom_with_the_most_spin_Å": 2.19, "neighbours": "3 Hf at 2.16 to 2.24 Å and 1 Mo at 2.19 Å", "spin_on_each_atom": {"HSE06": 0.021, "DD-PBE0": 0.021, "r²SCAN": 0.022, "PBEsol": 0.027}, "spin_in_its_sphere_in_HSE06": {"s": -0.001, "p": -0.002}, "isotropic_a_MHz": {"HSE06": 1.53, "DD-PBE0": 1.41, "r²SCAN": -0.35, "PBEsol": 1.27}, "core's_part_of_a_in_HSE06_MHz": -0.03, "axial_b_MHz": {"HSE06": 1.95, "DD-PBE0": 1.93, "r²SCAN": 1.85, "PBEsol": 1.83}, "principal_values_in_HSE06_MHz": [5.44, -1.3, 0.45], "axis_of_b_in_HSE06": "0.39 0.53 0.75", "quadrupole_coupling_eQVzz/h_MHz": {"HSE06": -1.68, "DD-PBE0": -1.69, "r²SCAN": -1.73, "PBEsol": -1.79}, "η_in_HSE06": 0.43}, {"nucleus": "¹⁷O", "count": 1, "place_Å": "-1.55 -1.10 0.95", "from_the_nearest_atom_with_the_most_spin_Å": 2.13, "neighbours": "1 Mo at 2.13 Å and 3 Hf at 2.14 to 2.25 Å", "spin_on_each_atom": {"HSE06": 0.043, "DD-PBE0": 0.044, "r²SCAN": 0.045, "PBEsol": 0.051}, "spin_in_its_sphere_in_HSE06": {"p": 0.011}, "isotropic_a_MHz": {"HSE06": -0.19, "DD-PBE0": -0.25, "r²SCAN": -2.75, "PBEsol": 0.07}, "core's_part_of_a_in_HSE06_MHz": 1.07, "axial_b_MHz": {"HSE06": -2.39, "DD-PBE0": -2.39, "r²SCAN": -2.39, "PBEsol": -2.51}, "principal_values_in_HSE06_MHz": [-4.97, 4.18, 0.21], "quadrupole_coupling_eQVzz/h_MHz": {"HSE06": -2.04, "DD-PBE0": -2.05, "r²SCAN": -2.12, "PBEsol": -2.08}, "η_in_HSE06": 0.33}], "agreement_between_methods": {"about": "Each is against HSE06. The overlap is 1 − Σ|s − s′|/Σ(|s| + |s′|) over all atoms, and is 1 where their spins are the same. The counts and the mean are over the shells above that have a principal value of 5 MHz or more in HSE06, and the mean is of the changes' sizes, in the principal value whose axis lies nearest to that of HSE06's largest. DD-PBE0 has nearly HSE06's share of exact exchange in this host, so their agreement is little test.", "DD-PBE0": {"overlap_of_the_atoms'_spins": 1.0, "shells_with_the_same_sign_of_a": "7 of 7", "same_strongest_shell": true, "mean_change_in_the_largest_principal_value_percent": 1}, "r²SCAN": {"overlap_of_the_atoms'_spins": 0.98, "shells_with_the_same_sign_of_a": "5 of 7", "same_strongest_shell": true, "mean_change_in_the_largest_principal_value_percent": 22}, "PBEsol": {"overlap_of_the_atoms'_spins": 0.94, "shells_with_the_same_sign_of_a": "7 of 7", "same_strongest_shell": true, "mean_change_in_the_largest_principal_value_percent": 19}}, "host_crystal": {"space_group": "P2_1/c", "primitive_cell_Å": ["5.1136 0.0000 -0.0068", "0.0000 5.1816 0.0000", "-0.8647 0.0000 5.2237"], "supercell_matrix": [[-1, 2, -1], [1, 2, 1], [2, -1, -1]], "nearest_image_Å": 12.4}, "run_times": ["a rough start in PBEsol or PBEsol+U, an HSE06 relaxation, and the couplings in HSE06 and then in the three other methods, in VASP (144 atoms): 8,149 s on 16 vCPUs (AMD EPYC)."]}